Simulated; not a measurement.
{"series": "dissociative adsorption, as the face changes (reaction: H₂O(g) → OH* + H*; crystal: 4H-SiC; cover of the other sites: H)", "what_changes": "the face", "about": "These values are gathered from the members' own records, and the series may have further members that aren't given here. A pair of members is compared in the methods that have both. The methods disagree on it if two put it in opposite orders, each by more than any stated margin, and it's otherwise too close to tell if one is within that margin. Signs are counted likewise. A percentage is null where the mean size is within the margin. Agreement between methods doesn't show that they're right.", "quantities": [{"quantity": "the barrier from the lowest earlier minimum on the surface to the saddle, in eV", "methods_and_checks": ["Plane-wave PAW DFT on slabs in the DFT code, with no zero-point terms. A learned potential proposed the structures, r²SCAN+rVV10 converged them, and any other method is a single point on those. This sort of step missed our check against measurements. Against 3 measured activation energies of hydrides' and HCl's sticking on Si(001) and Ge(001), with zero-point terms added and the lowest of our mechanisms for each, r²SCAN+rVV10 was off by 0.33 eV on average (98% of their mean size), and too low in each. On the same structures the error was 0.26 eV (77%) in HSE06-D3(BJ), 0.21 eV (62%) in rev-vdW-DF2, 0.19 eV (57%) in RPBE. An apparent activation energy of sticking is only a rough measure of the saddle's energy from the gas. RPBE has no dispersion term, so can put a state that dispersion binds, as it does a large adsorbed molecule, far too high. The methods' agreement is therefore also counted without it."], "members": [{"member": "(000-1) with bilayer steps, at two neighbouring atoms of a step's edge (bare Si and bare Si)", "note": "No path was found."}, {"member": "(000-1), at two neighbouring top atoms (bare C and bare C)", "note": "Its own record lists a doubt. The program warned of one of its states in RPBE.", "r²SCAN+rVV10": 0.79, "HSE06-D3(BJ)": 0.83, "rev-vdW-DF2": 0.69, "RPBE": 0.74}, {"member": "(0001) with bilayer steps, at two neighbouring atoms of a step's edge (bare C and bare C)", "note": "No path was found."}, {"member": "(0001), at two neighbouring top atoms (bare Si and bare Si)", "note": "No path was found."}, {"member": "(11-20), at two bonded surface atoms (bare Si and bare C)", "r²SCAN+rVV10": 0.14, "HSE06-D3(BJ)": 0.14, "rev-vdW-DF2": 0.09, "RPBE": 0.06, "ωB97M-V": 0.19}], "agreement": {"margin": 0.03, "all methods but RPBE": {"on_each_member's_sign": {"agree": 2, "disagree": 0}, "on_each_pair's_order": {"agree": 1, "disagree": 0}}, "all methods": {"on_each_member's_sign": {"agree": 2, "disagree": 0}, "on_each_pair's_order": {"agree": 1, "disagree": 0}}, "HSE06-D3(BJ) against r²SCAN+rVV10": {"on_each_member's_sign": {"agree": 2, "disagree": 0}, "on_each_pair's_order": {"agree": 1, "disagree": 0}, "mean_difference": 0.02, "mean_absolute_difference_as_percent_of_the_mean_size": 4.3, "mean_absolute_difference_in_changes_between_members_as_percent_of_their_mean_size": 6.2}, "rev-vdW-DF2 against r²SCAN+rVV10": {"on_each_member's_sign": {"agree": 2, "disagree": 0}, "on_each_pair's_order": {"agree": 1, "disagree": 0}, "mean_difference": -0.075, "mean_absolute_difference_as_percent_of_the_mean_size": 16.1, "mean_absolute_difference_in_changes_between_members_as_percent_of_their_mean_size": 7.7}, "RPBE against r²SCAN+rVV10": {"on_each_member's_sign": {"agree": 2, "disagree": 0}, "on_each_pair's_order": {"agree": 1, "disagree": 0}, "mean_difference": -0.065, "mean_absolute_difference_as_percent_of_the_mean_size": 14.0, "mean_absolute_difference_in_changes_between_members_as_percent_of_their_mean_size": 4.6}}}, {"quantity": "the largest rise on the whole way from the reactants to the products, any desorption included, in eV", "methods_and_checks": ["Plane-wave PAW DFT on slabs in the DFT code, with no zero-point terms. A learned potential proposed the structures, r²SCAN+rVV10 converged them, and any other method is a single point on those. This sort of step missed our check against measurements. Against 3 measured activation energies of hydrides' and HCl's sticking on Si(001) and Ge(001), with zero-point terms added and the lowest of our mechanisms for each, r²SCAN+rVV10 was off by 0.33 eV on average (98% of their mean size), and too low in each. On the same structures the error was 0.26 eV (77%) in HSE06-D3(BJ), 0.21 eV (62%) in rev-vdW-DF2, 0.19 eV (57%) in RPBE. An apparent activation energy of sticking is only a rough measure of the saddle's energy from the gas. RPBE has no dispersion term, so can put a state that dispersion binds, as it does a large adsorbed molecule, far too high. The methods' agreement is therefore also counted without it."], "members": [{"member": "(000-1) with bilayer steps, at two neighbouring atoms of a step's edge (bare Si and bare Si)", "note": "No path was found."}, {"member": "(000-1), at two neighbouring top atoms (bare C and bare C)", "note": "Its own record lists a doubt. The program warned of one of its states in RPBE.", "r²SCAN+rVV10": 0.79, "HSE06-D3(BJ)": 0.83, "rev-vdW-DF2": 0.69, "RPBE": 0.74}, {"member": "(0001) with bilayer steps, at two neighbouring atoms of a step's edge (bare C and bare C)", "note": "No path was found."}, {"member": "(0001), at two neighbouring top atoms (bare Si and bare Si)", "note": "No path was found."}, {"member": "(11-20), at two bonded surface atoms (bare Si and bare C)", "r²SCAN+rVV10": 0.14, "HSE06-D3(BJ)": 0.14, "rev-vdW-DF2": 0.09, "RPBE": 0.06, "ωB97M-V": 0.19}], "agreement": {"margin": 0.03, "all methods but RPBE": {"on_each_member's_sign": {"agree": 2, "disagree": 0}, "on_each_pair's_order": {"agree": 1, "disagree": 0}}, "all methods": {"on_each_member's_sign": {"agree": 2, "disagree": 0}, "on_each_pair's_order": {"agree": 1, "disagree": 0}}, "HSE06-D3(BJ) against r²SCAN+rVV10": {"on_each_member's_sign": {"agree": 2, "disagree": 0}, "on_each_pair's_order": {"agree": 1, "disagree": 0}, "mean_difference": 0.02, "mean_absolute_difference_as_percent_of_the_mean_size": 4.3, "mean_absolute_difference_in_changes_between_members_as_percent_of_their_mean_size": 6.2}, "rev-vdW-DF2 against r²SCAN+rVV10": {"on_each_member's_sign": {"agree": 2, "disagree": 0}, "on_each_pair's_order": {"agree": 1, "disagree": 0}, "mean_difference": -0.075, "mean_absolute_difference_as_percent_of_the_mean_size": 16.1, "mean_absolute_difference_in_changes_between_members_as_percent_of_their_mean_size": 7.7}, "RPBE against r²SCAN+rVV10": {"on_each_member's_sign": {"agree": 2, "disagree": 0}, "on_each_pair's_order": {"agree": 1, "disagree": 0}, "mean_difference": -0.065, "mean_absolute_difference_as_percent_of_the_mean_size": 14.0, "mean_absolute_difference_in_changes_between_members_as_percent_of_their_mean_size": 4.6}}}, {"quantity": "the saddle's energy from the gas, in eV", "methods_and_checks": ["Plane-wave PAW DFT on slabs in the DFT code, with no zero-point terms. A learned potential proposed the structures, r²SCAN+rVV10 converged them, and any other method is a single point on those. This sort of step missed our check against measurements. Against 3 measured activation energies of hydrides' and HCl's sticking on Si(001) and Ge(001), with zero-point terms added and the lowest of our mechanisms for each, r²SCAN+rVV10 was off by 0.33 eV on average (98% of their mean size), and too low in each. On the same structures the error was 0.26 eV (77%) in HSE06-D3(BJ), 0.21 eV (62%) in rev-vdW-DF2, 0.19 eV (57%) in RPBE. An apparent activation energy of sticking is only a rough measure of the saddle's energy from the gas. RPBE has no dispersion term, so can put a state that dispersion binds, as it does a large adsorbed molecule, far too high. The methods' agreement is therefore also counted without it."], "members": [{"member": "(000-1) with bilayer steps, at two neighbouring atoms of a step's edge (bare Si and bare Si)", "note": "No path was found."}, {"member": "(000-1), at two neighbouring top atoms (bare C and bare C)", "note": "Its own record lists a doubt. The program warned of one of its states in RPBE.", "r²SCAN+rVV10": 0.47, "HSE06-D3(BJ)": 0.52, "rev-vdW-DF2": 0.36, "RPBE": 0.65}, {"member": "(0001) with bilayer steps, at two neighbouring atoms of a step's edge (bare C and bare C)", "note": "No path was found."}, {"member": "(0001), at two neighbouring top atoms (bare Si and bare Si)", "note": "No path was found."}, {"member": "(11-20), at two bonded surface atoms (bare Si and bare C)", "r²SCAN+rVV10": -0.95, "HSE06-D3(BJ)": -0.93, "rev-vdW-DF2": -0.8, "RPBE": -0.33, "ωB97M-V": -0.92}], "agreement": {"margin": 0.03, "all methods but RPBE": {"on_each_member's_sign": {"agree": 2, "disagree": 0}, "on_each_pair's_order": {"agree": 1, "disagree": 0}}, "all methods": {"on_each_member's_sign": {"agree": 2, "disagree": 0}, "on_each_pair's_order": {"agree": 1, "disagree": 0}}, "HSE06-D3(BJ) against r²SCAN+rVV10": {"on_each_member's_sign": {"agree": 2, "disagree": 0}, "on_each_pair's_order": {"agree": 1, "disagree": 0}, "mean_difference": 0.035, "mean_absolute_difference_as_percent_of_the_mean_size": 4.9, "mean_absolute_difference_in_changes_between_members_as_percent_of_their_mean_size": 2.1}, "rev-vdW-DF2 against r²SCAN+rVV10": {"on_each_member's_sign": {"agree": 2, "disagree": 0}, "on_each_pair's_order": {"agree": 1, "disagree": 0}, "mean_difference": 0.02, "mean_absolute_difference_as_percent_of_the_mean_size": 18.3, "mean_absolute_difference_in_changes_between_members_as_percent_of_their_mean_size": 18.3}, "RPBE against r²SCAN+rVV10": {"on_each_member's_sign": {"agree": 2, "disagree": 0}, "on_each_pair's_order": {"agree": 1, "disagree": 0}, "mean_difference": 0.4, "mean_absolute_difference_as_percent_of_the_mean_size": 56.3, "mean_absolute_difference_in_changes_between_members_as_percent_of_their_mean_size": 31.0}}}, {"quantity": "the reaction energy, in eV", "methods_and_checks": ["Plane-wave PAW DFT on slabs in the DFT code, with no zero-point terms. A learned potential proposed the structures, r²SCAN+rVV10 converged them, and any other method is a single point on those. This sort of step missed our check against measurements. Against 3 measured activation energies of hydrides' and HCl's sticking on Si(001) and Ge(001), with zero-point terms added and the lowest of our mechanisms for each, r²SCAN+rVV10 was off by 0.33 eV on average (98% of their mean size), and too low in each. On the same structures the error was 0.26 eV (77%) in HSE06-D3(BJ), 0.21 eV (62%) in rev-vdW-DF2, 0.19 eV (57%) in RPBE. An apparent activation energy of sticking is only a rough measure of the saddle's energy from the gas. RPBE has no dispersion term, so can put a state that dispersion binds, as it does a large adsorbed molecule, far too high. The methods' agreement is therefore also counted without it."], "members": [{"member": "(000-1) with bilayer steps, at two neighbouring atoms of a step's edge (bare Si and bare Si)", "note": "Its own record lists a doubt. The program warned of one of its states in RPBE.", "r²SCAN+rVV10": -4.06, "HSE06-D3(BJ)": -4.11, "rev-vdW-DF2": -3.93, "RPBE": -3.36, "ωB97M-V": -4.52}, {"member": "(000-1), at two neighbouring top atoms (bare C and bare C)", "note": "Its own record lists a doubt.", "r²SCAN+rVV10": -2.7, "HSE06-D3(BJ)": -2.84, "rev-vdW-DF2": -2.88, "RPBE": -2.36}, {"member": "(0001) with bilayer steps, at two neighbouring atoms of a step's edge (bare C and bare C)", "r²SCAN+rVV10": -2.54, "HSE06-D3(BJ)": -2.72, "rev-vdW-DF2": -2.73, "RPBE": -2.12, "ωB97M-V": -2.95}, {"member": "(0001), at two neighbouring top atoms (bare Si and bare Si)", "note": "Its own record lists a doubt.", "r²SCAN+rVV10": -4.16, "HSE06-D3(BJ)": -4.19, "rev-vdW-DF2": -4.03, "RPBE": -3.48, "ωB97M-V": -4.59}, {"member": "(11-20), at two bonded surface atoms (bare Si and bare C)", "r²SCAN+rVV10": -4.02, "HSE06-D3(BJ)": -3.96, "rev-vdW-DF2": -3.74, "RPBE": -3.21, "ωB97M-V": -4.08}], "agreement": {"margin": 0.03, "all methods but RPBE": {"on_each_member's_sign": {"agree": 5, "disagree": 0}, "on_each_pair's_order": {"agree": 10, "disagree": 0}}, "all methods": {"on_each_member's_sign": {"agree": 5, "disagree": 0}, "on_each_pair's_order": {"agree": 10, "disagree": 0}}, "HSE06-D3(BJ) against r²SCAN+rVV10": {"on_each_member's_sign": {"agree": 5, "disagree": 0}, "on_each_pair's_order": {"agree": 10, "disagree": 0}, "mean_difference": -0.068, "mean_absolute_difference_as_percent_of_the_mean_size": 2.6, "mean_absolute_difference_in_changes_between_members_as_percent_of_their_mean_size": 12.8}, "rev-vdW-DF2 against r²SCAN+rVV10": {"on_each_member's_sign": {"agree": 5, "disagree": 0}, "on_each_pair's_order": {"agree": 10, "disagree": 0}, "mean_difference": 0.034, "mean_absolute_difference_as_percent_of_the_mean_size": 5.2, "mean_absolute_difference_in_changes_between_members_as_percent_of_their_mean_size": 27.2}, "ωB97M-V against r²SCAN+rVV10": {"on_each_member's_sign": {"agree": 4, "disagree": 0}, "on_each_pair's_order": {"agree": 6, "disagree": 0}, "mean_difference": -0.34, "mean_absolute_difference_as_percent_of_the_mean_size": 9.2, "mean_absolute_difference_in_changes_between_members_as_percent_of_their_mean_size": 24.9}, "RPBE against r²SCAN+rVV10": {"on_each_member's_sign": {"agree": 5, "disagree": 0}, "on_each_pair's_order": {"agree": 10, "disagree": 0}, "mean_difference": 0.59, "mean_absolute_difference_as_percent_of_the_mean_size": 16.9, "mean_absolute_difference_in_changes_between_members_as_percent_of_their_mean_size": 26.5}}}, {"quantity": "the adsorption energy, in eV", "methods_and_checks": ["Plane-wave PAW DFT on slabs in the DFT code, with no zero-point terms. A learned potential proposed the structures, r²SCAN+rVV10 converged them, and any other method is a single point on those. This sort of step missed our check against measurements. Against 3 measured activation energies of hydrides' and HCl's sticking on Si(001) and Ge(001), with zero-point terms added and the lowest of our mechanisms for each, r²SCAN+rVV10 was off by 0.33 eV on average (98% of their mean size), and too low in each. On the same structures the error was 0.26 eV (77%) in HSE06-D3(BJ), 0.21 eV (62%) in rev-vdW-DF2, 0.19 eV (57%) in RPBE. An apparent activation energy of sticking is only a rough measure of the saddle's energy from the gas. RPBE has no dispersion term, so can put a state that dispersion binds, as it does a large adsorbed molecule, far too high. The methods' agreement is therefore also counted without it."], "members": [{"member": "(000-1), at two neighbouring top atoms (bare C and bare C)", "note": "Its own record lists a doubt.", "r²SCAN+rVV10": -0.32, "HSE06-D3(BJ)": -0.31, "rev-vdW-DF2": -0.32, "RPBE": -0.09}, {"member": "(0001) with bilayer steps, at two neighbouring atoms of a step's edge (bare C and bare C)", "r²SCAN+rVV10": -0.24, "HSE06-D3(BJ)": -0.22, "rev-vdW-DF2": -0.21, "RPBE": 0.04, "ωB97M-V": -0.24}, {"member": "(11-20), at two bonded surface atoms (bare Si and bare C)", "r²SCAN+rVV10": -1.09, "HSE06-D3(BJ)": -1.07, "rev-vdW-DF2": -0.89, "RPBE": -0.38, "ωB97M-V": -1.11}], "agreement": {"margin": 0.03, "all methods but RPBE": {"on_each_member's_sign": {"agree": 3, "disagree": 0}, "on_each_pair's_order": {"agree": 3, "disagree": 0}}, "all methods": {"on_each_member's_sign": {"agree": 2, "disagree": 1}, "on_each_pair's_order": {"agree": 3, "disagree": 0}}, "HSE06-D3(BJ) against r²SCAN+rVV10": {"on_each_member's_sign": {"agree": 3, "disagree": 0}, "on_each_pair's_order": {"agree": 3, "disagree": 0}, "mean_difference": 0.0167, "mean_absolute_difference_as_percent_of_the_mean_size": 3.0, "mean_absolute_difference_in_changes_between_members_as_percent_of_their_mean_size": 1.2}, "rev-vdW-DF2 against r²SCAN+rVV10": {"on_each_member's_sign": {"agree": 3, "disagree": 0}, "on_each_pair's_order": {"agree": 3, "disagree": 0}, "mean_difference": 0.0767, "mean_absolute_difference_as_percent_of_the_mean_size": 13.9, "mean_absolute_difference_in_changes_between_members_as_percent_of_their_mean_size": 23.5}, "ωB97M-V against r²SCAN+rVV10": {"on_each_member's_sign": {"agree": 2, "disagree": 0}, "on_each_pair's_order": {"agree": 1, "disagree": 0}, "mean_difference": -0.01, "mean_absolute_difference_as_percent_of_the_mean_size": 1.5, "mean_absolute_difference_in_changes_between_members_as_percent_of_their_mean_size": 2.4}, "RPBE against r²SCAN+rVV10": {"on_each_member's_sign": {"agree": 2, "disagree": 1}, "on_each_pair's_order": {"agree": 3, "disagree": 0}, "mean_difference": 0.407, "mean_absolute_difference_as_percent_of_the_mean_size": 73.9, "mean_absolute_difference_in_changes_between_members_as_percent_of_their_mean_size": 56.5}}}]}